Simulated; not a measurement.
{"formula": "Ga7AlSb8", "space_group": "F-43m", "property": "vacancy", "of": {"defect": "Ga vacancy", "site": ["Ga", "4a", 0, 0, 0], "charge": 0}, "method": {"name": "r²SCAN+rVV10 supercell, relaxed in a fixed cell", "program": "dft", "known_error": "In 25 pure metals the vacancy's energy was 0.3 eV from the measured one on average and up to 1.1 eV off, and five vacancies other than O's in compounds with a gap were 0.2 to 1.1 eV too low; no alloy or metallic compound was checked, and of magnetic compounds only two oxides, whose O vacancies were 0.3 and 0.9 eV too high."}, "notes": ["It is in a supercell of 64 atoms that repeats every 12.2 Å.", "In the compound the chemical potential of Ga is at most its element's, and wherever it is lower, the vacancy costs less by as much.", "The search can miss a lower form, in which a neighbouring anion moves into the empty site. Our studies of charges, which also began from that form, put 8 of 47 such vacancies 0.3 to 1.2 eV lower when neutral.", "This functional tends to spread holes that may really be localised, with a distortion and a deep level, and no starting structure was made to localise a single one.", "Only the neutral defect was calculated, though in a crystal with a gap a charged one may cost less.", "An element's sites are numbered in the order in which the structure lists them.", "The values leave out spin–orbit coupling.", "The remaining notes are on the crystal's structure and ground state.", "Without spin–orbit coupling, a narrow gap in r²SCAN+rVV10 of a compound of Sb, Te, Hg or Tl can be too wide as well as too narrow.", "With spin–orbit coupling a gap in r²SCAN+rVV10 is usually too narrow, so it needn't be nearer the real one than the gap without."], "caution": "Some of these results are doubtful; see the notes after them.", "structure": {"cell": {"a": 12.222}, "sites": [["Ga", "4a", 0, 0, 0], ["Ga", "24g", 0.0002, 0.25, 0.25], ["Al", "4b", 0.5, 0.5, 0.5], ["Sb", "16e", 0.3746, 0.3746, 0.3746], ["Sb", "16e", 0.875, 0.875, 0.875]], "relaxed_in": "r²SCAN+rVV10", "starting_structure": "an ordered model of a disordered alloy, made by putting other elements into a structure from the Materials Project or the Crystallography Open Database and relaxing it with the learned potential PET-OMat"}, "values": {"formation_energy_with_its_atom_put_in_its_element_eV": 2.17, "the_same_with_no_atom_moved_eV": 2.74, "element_as": "α-Ga (space group Cmce)", "change_of_net_moment_muB": null}, "ground_state": {"method": "r²SCAN+rVV10", "program": "dft", "energy_above_hull_meV_per_atom": 1, "magnetic_order": "none"}, "notes_on_the_results": {"notes": ["Of the sites that DFT relaxed, the cheapest is Ga1.", "Relaxing moves the nearest atoms: 4 Sb by 0.31 Å inwards.", "It has no moment in this cell, where both spins share an odd number of electrons equally, though a lone vacancy would have at least one unpaired. The crystal's gap in r²SCAN+rVV10 is 0.58 eV, and the vacancy leaves 3.0 holes in the valence band or near it. Electrons or holes crowd the band of so small a cell, and an estimate of that, 0.25 eV, has been taken off the energy. Even so, the vacancy's energy can lie 0.5 eV from a lone one's.", "A learned potential (PET-OMat) gave DFT its first guesses, and found no other low minimum by pushing the atoms around this vacancy. From the undistorted crystal, DFT reached the same energy. Four further starting structures for DFT had a new bond between two of the vacancy's anions. Those gave no clearly lower form. Also relaxed: Ga2, 0.04 eV higher (its largest move is Sb's 0.31 Å)."]}, "run_times": {"this_property": ["The learned potential PET-OMat, relaxations of a supercell with a vacancy (63 atoms, 2 defect positions): 39 s on 16 vCPUs (AMD EPYC).", "r²SCAN+rVV10 relaxation in a fixed cell, 9 runs (2×2×2 k-mesh): from 35 s (63 atoms, 5 steps) to 1.7 min (63 atoms, 7 steps) on 16 vCPUs (AMD EPYC), summing to 8.9 min.", "r²SCAN+rVV10 single point, 20 runs (63 atoms): from 35 s (2×2×2 k-mesh) to 1.9 min (2×2×2 k-mesh, spin-polarised) on 16 vCPUs (AMD EPYC), summing to 22 min.", "r²SCAN+rVV10 single point, 2 runs (16 atoms): 10 s (32 k-points) and 24 s (108 k-points) on 4 vCPUs (Intel Xeon 6975P-C).", "Together these used 8.3 vCPU-hours.", "Its runs, timed or not, include those on the perfect crystal, but not any shared ones behind its element's energy."]}}